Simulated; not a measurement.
{"formula": "Zr2Rh5ZnB2", "space_group": "P4/mbm", "property": "plasma frequency and Fermi velocity", "method": {"name": "r²SCAN", "program": "The DFT code and BoltzTraP2 26.3.1", "known_error": "In our tests on 28 metals, its plasma frequencies missed the measured ones by 13% in the median and were mostly too high, most of all in the magnets Fe and FeSn, at 1.7 and 2.6 times the measured."}, "notes": ["BoltzTraP2 interpolated the bands from 96 irreducible k-points. The sums over the Fermi surface are at 300 K, without spin–orbit coupling. The plasma frequency is Drude's, unscreened. All electrons are taken to have one mean free path λ, which isn't calculated. Correlations that make electrons heavier are left out."], "caution": "Some of these results are doubtful; see the notes after them.", "structure": {"cell": {"a": 9.208, "c": 3.16}, "sites": [["Zr", "4g", 0.1758, 0.6758, 0], ["Rh", "2c", 0, 0.5, 0.5], ["Rh", "8j", 0.0708, 0.2174, 0.5], ["Zn", "2a", 0, 0, 0], ["B", "4g", 0.376, 0.876, 0]], "relaxed_in": "r²SCAN", "starting_structure": "a calculated one from the Alexandria database"}, "values": {"plasma_frequency_eV": 3.05, "rms_fermi_velocity_1e5_m_per_s": 4.09, "resistivity_times_mean_free_path_1e-16_ohm_m2": 24.5, "lowest_plasma_frequency_eV": 1.13, "highest_plasma_frequency_eV": 5.03, "resistivity_times_mean_free_path_along_best_axis_1e-16_ohm_m2": 9.27, "resistivity_times_mean_free_path_along_worst_axis_1e-16_ohm_m2": 136}, "ground_state": {"method": "r²SCAN", "program": "dft", "energy_above_hull_meV_per_atom": 1, "magnetic_order": "none"}, "notes_on_the_results": {"notes": ["The plasma frequency is 1.13 eV in the ab plane and 5.03 along c, with a root mean square of 3.05. On their own k-mesh, these sums have 0.28 states per eV and atom at the Fermi level.", "The resistivity times λ is 136 × 10⁻¹⁶ Ω m² in the ab plane and 9.27 along c, with a harmonic mean of 24.5.", "Its free electrons move almost only along one direction. Such a metal often opens a gap by a Peierls distortion, which needs a larger cell or less symmetry than the relaxation allows."]}, "run_times": {"this_property": ["r²SCAN single point with band energies, 3 runs (20 atoms, 162 k-points): from 10 s (bands at 45 k-points) to 42 s (bands at 320 k-points) on 16 vCPUs, summing to 63 s.", "BoltzTraP2, band interpolation and Boltzmann transport, 2 runs (20 atoms, 11 bands): 3 s (45 irreducible k-points) and 3 s (96 irreducible k-points) on 4 vCPUs (Intel Xeon).", "Together these used 17 vCPU-minutes."]}}